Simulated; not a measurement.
{"formula": "FeRhIr2", "space_group": "P4/mmm", "property": "plasma frequency and Fermi velocity", "method": {"name": "r²SCAN", "program": "The DFT code and BoltzTraP2 26.3.1", "known_error": "In our tests on 28 metals, its plasma frequencies missed the measured ones by 13% in the median and were mostly too high, most of all in the magnets Fe and FeSn, at 1.7 and 2.6 times the measured."}, "notes": ["BoltzTraP2 interpolated the bands from 2916 irreducible k-points. The sums over the Fermi surface are at 300 K, without spin–orbit coupling. The plasma frequency is Drude's, unscreened. All electrons are taken to have one mean free path λ, which isn't calculated. Correlations that make electrons heavier are left out.", "These are the figures of the magnetic order that is given, and can change much with that order.", "The remaining notes are on the crystal's structure and ground state.", "r²SCAN puts the magnetic metals Cr, Fe and Co too low in energy beside many of their compounds, so one that has been made can seem unstable, most of all where that element is among its competing phases.", "r²SCAN can give a metal moments that are too large, or that the real one lacks, and can choose the wrong order."], "structure": {"cell": {"a": 2.712, "c": 7.381}, "sites": [["Fe", "1a", 0, 0, 0], ["Rh", "1b", 0, 0, 0.5], ["Ir", "2h", 0.5, 0.5, 0.2402]], "relaxed_in": "r²SCAN", "starting_structure": "a calculated one from the Alexandria database"}, "values": {"plasma_frequency_eV": 5.54, "rms_fermi_velocity_1e5_m_per_s": 4.31, "resistivity_times_mean_free_path_1e-16_ohm_m2": 7.66, "lowest_plasma_frequency_eV": 4.28, "highest_plasma_frequency_eV": 6.08, "resistivity_times_mean_free_path_along_best_axis_1e-16_ohm_m2": 6.61, "resistivity_times_mean_free_path_along_worst_axis_1e-16_ohm_m2": 11.2}, "ground_state": {"method": "r²SCAN", "program": "dft", "energy_above_hull_meV_per_atom": 53, "magnetic_order": "antiferromagnetic"}, "notes_on_the_results": {"notes": ["The plasma frequency is 6.08 eV in the ab plane and 4.28 along c, with a root mean square of 5.54. On their own k-mesh, these sums have 0.86 states per eV and atom at the Fermi level.", "The resistivity times λ is 6.61 × 10⁻¹⁶ Ω m² in the ab plane and 11.2 along c, with a harmonic mean of 7.66."]}, "run_times": {"this_property": ["r²SCAN single point with band energies, 14 runs (8 atoms, 810 k-points, spin-polarised): from 10 s (bands at 75 k-points) to 46 s (bands at 450 k-points) on 16 vCPUs (Intel Xeon), summing to 7.1 min.", "BoltzTraP2, band interpolation and Boltzmann transport, 5 runs (8 atoms, 22 bands): from 6 s (75 irreducible k-points) to 88 s (2,916 irreducible k-points) on 4 vCPUs (AMD EPYC), summing to 2.1 min.", "Together these used 2.0 vCPU-hours."]}}